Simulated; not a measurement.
{"formula": "Sn4Te3Se", "space_group": "Cmmm", "property": "surface energy and work function", "of": {"face": "(0 1 0)", "termination": "half a plane of Sn2Te2, with Sn2TeSe at 3.16 Å beneath it as cut"}, "method": {"name": "r²SCAN+rVV10 on a slab", "program": "dft", "known_error": "In our r²SCAN tests, work functions were 0.2 eV too low on average and up to 0.7 (37 faces of 16 crystals), and five elements' mean surface energies within 21% of measurement; compounds' are untested."}, "notes": ["The surface stress is rough: in our test on one face of a metal, it went from 0.8 to 1.9 N/m with the mesh and the thickness.", "The cut leaves half of one plane on each side, and a face that ends in a whole plane can have very different values.", "The cut breaks 15.4 Sn–Te (3.12 Å) and 5.1 Sn–Se (3.05 Å) bonds per nm², for the two new faces together.", "The slab is bare and stoichiometric. A learned potential (PET-OMat) chose its cut and starting positions, from which r²SCAN+rVV10 relaxed it, with its middle held. A reconstruction may have been missed, and no other thickness was tried.", "The values leave out spin–orbit coupling."], "caution": "Some of these results are doubtful; see the notes after them.", "values": {"surface_energy_J_per_m2": 0.41, "work_function_eV": null, "tensile_surface_stress_averaged_over_directions_N_per_m": 0.4, "outer_atoms_move_out_from_slab_middle_A": {"Te": -0.06, "Sn": -0.2}}, "structure": {"cell": {"a": 8.828, "b": 12.493, "c": 4.419}, "sites": [["Sn", "4g", 0.239, 0, 0], ["Sn", "4j", 0, 0.2441, 0.5], ["Te", "2c", 0.5, 0, 0.5], ["Te", "4e", 0.25, 0.25, 0], ["Se", "2d", 0, 0, 0.5]], "relaxed_in": "r²SCAN+rVV10", "starting_structure": "a calculated one from the Alexandria database", "slab": {"atoms": 16, "thickness_A": 12.5, "surface_cell": {"a": 4.42, "b": 8.83, "gamma": 90.0}}}, "ground_state": {"method": "r²SCAN+rVV10", "program": "dft", "energy_above_hull_meV_per_atom": 23, "magnetic_order": "none"}, "notes_on_the_results": {"notes": ["The crystal has next to no gap, but the slab has one of 0.47 eV, and its Fermi level is taken at the middle of that. So its levels are unreliable, and aren't given as values.", "Another cut of this face gives 0.33 J/m², as the mean of its two sides.", "The remaining notes are on the crystal's structure and ground state.", "The ground state's bands, in r²SCAN+rVV10, touch or overlap only slightly, and that functional can close a real gap."]}, "run_times": {"this_property": ["The learned potential PET-OMat, first guess at the structure, which DFT may not use (8 atoms): 7 s on 4 vCPUs (Intel Xeon).", "The learned potential PET-OMat, screening and relaxations of candidate slabs, 3 runs (at most 112 atoms): from 37 s (1 face) to 3.2 min (13 faces) on 16 vCPUs, summing to 4.5 min.", "r²SCAN+rVV10 relaxation in a fixed cell, 6 runs (cell with vacuum): from 36 s (16 atoms, 45 k-points, 4 steps) to 1.9 min (32 atoms, 25 k-points, 5 steps) on 16 vCPUs (Intel Xeon), summing to 6.1 min.", "r²SCAN+rVV10 single point, 10 runs: from 14 s (8 atoms, 960 k-points) to 85 s (16 atoms, 104 k-points, cell with vacuum) on 16 vCPUs, summing to 7.3 min.", "r²SCAN+rVV10 single point with band energies, 5 runs (cell with vacuum): from 29 s to 2.1 min (both of those: 24 atoms, 64 k-points, bands at 13 k-points) on 16 vCPUs, summing to 5.2 min.", "Together these used 6.2 vCPU-hours.", "These runs were for 6 cuts of its faces together."]}}